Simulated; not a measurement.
{"formula": "RbKAu4P2", "space_group": "I-4m2", "property": "effective masses", "method": {"name": "r²SCAN+rVV10 without spin–orbit coupling or phonons, as the bare bands' conductivity masses, averaged over each edge's carriers at 300 K", "program": "The DFT code and BoltzTraP2 26.3.1", "known_error": "In our tests against HSE06 with spin–orbit coupling, r²SCAN's mean masses were 8% off for the electrons of 12 semiconductors and 13% off for the holes of nine, which were mostly too light."}, "notes": ["A carrier's mass is the harmonic mean over directions.", "The distance to the next band is the least at one k-point, among the states within 0.1 eV of the edge.", "Spin–orbit coupling on its heavy atoms can change the masses markedly.", "Spin–orbit coupling splits a degenerate valence top, and can make the holes' density-of-states mass lighter.", "Coordinates of k are in the reciprocal axes of the conventional cell.", "The remaining notes are on the crystal's structure and ground state.", "With spin–orbit coupling a gap in r²SCAN+rVV10 is usually too narrow, so it needn't be nearer the real one than the gap without."], "caution": "Some of these results are doubtful; see the notes after them.", "structure": {"cell": {"a": 5.724, "c": 14.74}, "sites": [["Rb", "2a", 0, 0, 0], ["K", "2c", 0, 0.5, 0.25], ["Au", "8i", 0.2491, 0, 0.3744], ["P", "2b", 0, 0, 0.5], ["P", "2d", 0, 0.5, 0.75]], "relaxed_in": "r²SCAN+rVV10", "starting_structure": "a calculated one from the Open Quantum Materials Database"}, "values": {"electron_mass_mₑ": 0.4, "electron_masses_by_direction_mₑ": {"in the ab plane": 0.51, "along c": 0.29}, "electron_density_of_states_mass_mₑ": 1.3, "effective_density_of_conduction_states_at_300_K_per_cm3": 3.8e+19, "conduction_bottom_at": "near k = (0.38, 0, 1)", "distance_to_the_next_conduction_band_eV": 0.31, "hole_mass_mₑ": 0.31, "hole_masses_by_direction_mₑ": {"in the ab plane": 0.22, "along c": 1.3}, "hole_density_of_states_mass_mₑ": 1.3, "effective_density_of_valence_states_at_300_K_per_cm3": 3.6e+19, "valence_top_at": "Γ", "distance_to_the_next_valence_band_eV": 0.0}, "ground_state": {"method": "r²SCAN+rVV10", "program": "dft", "energy_above_hull_meV_per_atom": 58, "magnetic_order": "none"}, "notes_on_the_results": {"notes": ["Two bands meet at the valence top, to within 5 meV.", "HSE06 puts the conduction bottom at Γ, so the electrons' masses may differ from these.", "With spin–orbit coupling the conduction bottom is at Γ, so the electrons' masses may differ from these.", "The remaining notes are on the crystal's structure and ground state.", "The crystal's relaxation began in space group I-4 with 8 atoms in the primitive cell, and ended within 0.03 Å of the higher symmetry of space group I-4m2.", "At its size, the gap in r²SCAN+rVV10 is typically 20 to 40% too narrow, by our tests, and can be under half the real one."]}, "run_times": {"this_property": ["r²SCAN+rVV10 single point with band energies, 2 runs (8 atoms, 128 k-points): 15 s (bands at 1 k-point) and 22 s (bands at 34 k-points) on 4 vCPUs (Intel Xeon).", "r²SCAN+rVV10 single point with band energies, 5 runs (8 atoms, 128 k-points): from 15 s to 41 s (both of those: bands at 320 k-points) on 16 vCPUs, summing to 2.3 min.", "BoltzTraP2, band interpolation and Boltzmann transport (8 atoms, 4 bands, 761 irreducible k-points): 18 s on 4 vCPUs (AMD EPYC).", "Together these used 40 vCPU-minutes."]}}